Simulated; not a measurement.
{"formula": "YSc3Ir4", "space_group": "P4/mmm", "property": "optical response and colour of a metal", "method": {"name": "r²SCAN", "program": "dft", "known_error": "In our tests on 21 metals, its reflectance near 633 nm missed the measured one by 4 percentage points in the median, but by 19 to 28 in copper, TiN and AuAl₂, and in an earlier test by 38 in VN."}, "notes": ["The spectrum is that of independent particles, without local fields or spin–orbit coupling. The free electrons' damping isn't calculated, but taken as 0.1 eV. The transitions between bands are smeared by 0.1 eV, and their lifetimes, which would smooth peaks and dips, are left out.", "A reflectance is a flat surface's at normal incidence, and the colour is that of its mirror reflection in daylight. They and ε are means over polarisations. The film is free-standing and has that mean ε, and the sunlight is AM1.5G. The sphere is far smaller than the wavelength, and a value for a range is a mean over photon energy. The dip is the lowest clear local minimum from 390 to 750 nm, and its place is only rough.", "The lowest plasmon is taken as the first energy at which ε₁ rises through zero with an ε₂ under 2, or under 5 if that zero is sharp. The strongest peak of energy loss can lie far higher."], "structure": {"cell": {"a": 4.559, "c": 6.703}, "sites": [["Y", "1a", 0, 0, 0], ["Sc", "1b", 0, 0, 0.5], ["Sc", "1c", 0.5, 0.5, 0], ["Sc", "1d", 0.5, 0.5, 0.5], ["Ir", "4i", 0, 0.5, 0.2611]], "relaxed_in": "r²SCAN", "starting_structure": "a calculated one from the Alexandria database"}, "values": {"unscreened_plasma_energy_of_free_electrons_eV": 4.88, "least_unscreened_plasma_energy_over_polarisations_eV": 4.12, "polarisation_of_plasmon_and_onset": "along c", "lowest_plasmon_eV": 2.52, "interband_onset_eV": null, "width_of_clear_window_above_plasmon_eV": 0.0, "reflectance_percent": {"450 nm": 31, "550 nm": 54, "633 nm": 66, "650 nm": 68}, "permittivity_at_633_nm": {"ε1": -9.3, "ε2": 11}, "dip_in_reflectance": {"wavelength_nm": 420, "reflectance_percent": 30}, "interband_ε2": {"0.5 eV": 72, "0.75 eV": 68, "1 eV": 60, "1.25 eV": 36, "1.5 eV": 23, "2 eV": 10, "3 eV": 6.8, "5 eV": 16}, "plasmonic_quality_−ε1/ε2_at_633_nm": 0.84, "colour_CIELAB": {"L*": 78, "a*": 4, "b*": 26, "C*": 26}, "sunlight_absorbed_by_an_opaque_piece_percent": 37, "daylight_through_a_10_nm_film_percent": 43, "width_of_hyperbolic_range_eV": 0.0, "absorption_of_a_small_sphere_in_water_um2_per_um3": {"400 to 700 nm": 23, "700 to 1350 nm": 3.7}, "mean_interband_ε2_from_800_to_2500_nm": 52}, "ground_state": {"method": "r²SCAN", "program": "dft", "energy_above_hull_meV_per_atom": 39, "magnetic_order": "none"}, "notes_on_the_results": {"notes": ["The free electrons' plasma energy is 4.88 eV (4.1 across c and 6.1 along c). The plasmon is given for light polarised along c, where the crystal conducts best. With the transitions between bands, the lowest plasmon lies at 2.52 eV, where that polarisation's ε₁ rises through zero and ε₂, with the free electrons' part, is 4.2. With such a loss a zero counts only if its width is under a fifth of its energy, and this one's width is 0.50 eV. By axis, the lowest plasmons are: none under 8 eV (a zero at 0.44 eV is too damped) across c and 2.52 eV along c.", "Up to 8 eV, the mean ε₂ of the transitions between bands has local peaks of 74 at 0.6 eV and 19 at 4.6 eV. For light polarised along c, the ε₂ of the transitions between bands is already over 1 at 0.3 eV, the lowest energy that is looked at, so no onset is given. It is over 1 at the plasmon, so no clear window, in which it would stay under 1, opens there.", "At 633 nm, depending on the polarisation, it reflects 64% across c and 71% along c, a contrast of 7 points.", "Between 0.5 and 5 eV, a small sphere of it in water absorbs with its most prominent peak at 2.39 eV, where its cross-section for each volume is 37 μm² per μm³ and ε is −2.4 + 4.6i for the polarisation that absorbs most. The sphere's plasmon needs ε₁ near −3.5 and a small ε₂.", "From 0.45 eV to 0.84 eV, ε₁ is negative for one polarisation and positive for another, and that is the widest of several such stretches. But to count as hyperbolic it has to be larger in size than ε₂ in both, and no such range is 0.05 eV wide. Within that stretch it comes nearest at 0.54 eV, where ε is 10 + 88i across c and −109 + 88i along c."]}, "run_times": {"this_property": ["r²SCAN single point with independent-particle optics (8 atoms, 490 k-points, 245-point k-mesh for the optics, 140 bands, k·p interpolation between the k-points): 89 s on 4 vCPUs (AMD EPYC)."]}}